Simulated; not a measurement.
{"formula": "LiNiIrO4", "space_group": "Imma", "property": "refractive index and optical absorption", "method": {"name": "r²SCAN+U by independent particles, moved to HSE06's gap, without excitons, local fields, phonons or spin–orbit coupling", "program": "dft", "known_error": "In our test on PbTe, whose gap spin–orbit coupling nearly closes, this method falsely made it a solar cell of 28% efficiency."}, "notes": ["Spin–orbit coupling, which is left out, may change the gap and this spectrum.", "The onsets share the error of HSE06's gap. In our tests on 44 magnetic insulators of 3d metals, HSE06 missed the measured gap, mostly an edge of absorption, by 0.7 eV on average, and was usually too wide.", "Coordinates of k are in the reciprocal axes of the conventional cell.", "The remaining notes are on the crystal's structure and ground state.", "With spin–orbit coupling a gap in r²SCAN+U is usually too narrow, so it needn't be nearer the real one than the gap without.", "The magnetic orders were compared without spin–orbit coupling, which is strong on Ir, and can change which is lowest.", "r²SCAN+U can choose the wrong magnetic order, or give one to a crystal that really has none."], "caution": "Some of these results are doubtful; see the notes after them.", "structure": {"cell": {"a": 5.86, "b": 6.16, "c": 8.386}, "sites": [["Li", "4e", 0, 0.25, 0.6361], ["Ni", "4c", 0.25, 0.25, 0.25], ["Ir", "4a", 0, 0, 0], ["O", "8h", 0, 0.0268, 0.2279], ["O", "8i", 0.2203, 0.25, 0.9987]], "relaxed_in": "r²SCAN+U (U = 2.4 eV on Ni)", "starting_structure": "a calculated one from the Alexandria database"}, "values": {"refractive_index_at_long_wavelengths": 2.97, "electronic_permittivity": 8.8, "refractive_index_at_589_nm": 2.14, "refractive_index_at_589_nm_by_polarisation": {"along a": 2.02, "along b": 2.57, "along c": 1.88}, "birefringence_at_long_wavelengths": 1.027, "birefringence_at_589_nm": 0.686, "abbe_number": null, "onset_of_direct_absorption_at_1_per_μm_eV": 0.78, "onset_above_band_gap_eV": 0.0, "onset_of_direct_absorption_at_10_per_μm_eV": 1.28, "direct_absorption_at_589_nm_per_μm": 27, "efficiency_of_an_ideal_solar_cell_0.5_μm_thick_by_direct_absorption_percent": 25.3}, "ground_state": {"method": "r²SCAN+U", "program": "dft", "energy_above_hull_meV_per_atom": 24, "magnetic_order": "ferrimagnetic"}, "notes_on_the_results": {"notes": ["Spin–orbit coupling takes much of r²SCAN+U's gap, so this spectrum, which lacks it, may be far from the real one.", "Every transition is moved up by 0.53 eV, which makes the least direct gap 0.78 eV, as in HSE06. That is also its band gap.", "The transition across r²SCAN+U's least direct gap, at the zone-boundary point k = (0, 0, 1), is weak: its Kane energy 2|p|²/m is 0.94 eV, as a mean over polarisations (0.00 along a, 0.00 along b and 2.8 along c). No transition at that point up to 3.0 eV higher has a mean Kane energy of 1 eV.", "Some polarisation reaches 1 per μm at 0.78 eV, and at 1.13 eV all of them do, a spread of 0.35 eV. By axis, it is first reached at 1.01 eV along a, 1.13 eV along b and 0.78 eV along c.", "Up to 8 eV, the mean ε₂, smoothed by 0.1 eV, has peaks of 9.0 at 1.7 eV, 3.8 at 5.5 eV and 6.6 at 6.8 eV.", "Light of 589 nm lies above the direct gap, so the index there is the real part of a complex one, which we haven't tested and which can change fast with the wavelength. The mean index doesn't rise from 656 nm to 486, where it is 2.27 and 1.89, so it has no Abbe number.", "Sunlight (AM1.5G) offers 56.0 mA/cm² above the band gap of 0.78 eV, of which a film 500 nm thick on a mirror, with no reflection at its front, absorbs 55.4. With only the radiative loss of a perfect absorber with that gap, a film's efficiency would be 25.3%. That is as uncertain as the absorption near the edge.", "The shift exceeds the gap that it corrects, so the strength of the absorption near the edge is uncertain. Where that absorption is strong, the index is uncertain too, even at long wavelengths. In a magnet one shift for all transitions is crude, and those within an ion's own shell, which colour many such crystals, are missing. If p, d or f levels of Ir form a band edge, spin–orbit coupling mixes them, which can brighten a weak or forbidden transition, though not one that parity forbids, and can shrink the spread between polarisations.", "HSE06 can hold up moments and open a false gap in a compound of a 4d or 5d metal that is really a metal, as many ruthenates and molybdates are.", "The remaining notes are on the crystal's structure and ground state.", "The crystal has moments on Ir, which has no U, and in our tests on such compounds so narrow a gap in r²SCAN+U was typically a seventh of HSE06's."]}, "run_times": {"this_property": ["HSE06 single point with band energies, 3 runs (14 atoms, 48 k-points, spin-polarised): from 36 s (bands at 6 k-points) to 58 s (bands at 4 k-points) on 16 vCPUs (Intel Xeon), summing to 2.3 min.", "PBEsol+U single point, 6 runs (14 atoms, 16 k-points, spin-polarised): 5 to 10 s each on 4 vCPUs (Intel Xeon), summing to 40 s.", "PBEsol+U search for the lowest filling of the orbitals (14 atoms, 16 k-points, spin-polarised, light settings): 9 s on 4 vCPUs (Intel Xeon).", "r²SCAN+U single point with independent-particle optics (14 atoms, 288 k-points, 144-point k-mesh for the optics, 119 bands, k·p interpolation between the k-points, spin-polarised): 82 s on 16 vCPUs (Intel Xeon).", "r²SCAN+U single point with independent-particle optics (14 atoms, 288 k-points, 1 k-point for the optics, 37 empty bands, spin-polarised): 36 s on 16 vCPUs (Intel Xeon).", "Together these used 72 vCPU-minutes."]}}